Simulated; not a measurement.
{"film": "amorphous In–Ga–Zn oxide (In:Ga:Zn = 1:1:2)", "defect": "an oxygen vacancy", "method": "Plane-wave PAW DFT in VASP 6.6.1, with the potentials In_d, Ga_d_GW, Zn, O and H, at 450 eV, in a periodic amorphous cell of about 72 metal atoms, made self-consistent at the one k-point (¼, ¼, ¼). Each run begins with a rough one in PBEsol, which in a charged cell gives a BRMIX warning, as it starts from neutral atoms. Every run is a single point at a structure that r²SCAN relaxed in our DFT code, in a cell that a learned potential had quenched. A defect's structure is a minimum from a search about one site. It needn't be the lowest there, nor its charge the stable one. The cell has one defect for about 100 O, and a uniform background cancels any charge. Its O are matched to the perfect film's by the least movement, which also names any vacant site, and a distance from the defect is from the nearest of that site and its H. r²SCAN and LAK are meta-GGAs, and HSE06 is a screened hybrid. A hyperfine coupling, as ESR or ENDOR sees it, is between the cell's one unpaired electron and a nucleus, with the atoms at rest, scalar relativity and no spin–orbit coupling. It has an isotropic (Fermi contact) part and a dipolar one, and its principal values include both. The core's polarisation is included for O, and left out for the metals. The nuclear g-factors are 5.586 for ¹H, −0.758 for ¹⁷O, 1.231 for ¹¹⁵In, 1.344 for ⁶⁹Ga and 0.350 for ⁶⁷Zn, from PySCF's table. An atom's spin is that within its own sphere, so the atoms' spins add up to less than one, and H's small sphere holds only about 37% of a neutral H atom's. The spread is the share of the atoms over which the spin lies, by the participation ratio of their spins' sizes. The pattern's standard deviation is that in field of all the ESR lines together, resolved splittings included, from the couplings of all the cell's In, Ga and H, taken as those isotopes, over all directions, at a g of 2 and in a much greater field. It isn't one line's width, and where one nucleus gives most of it, ESR may see separate lines. In, Ga and Zn count as bonded to O within 2.65, 2.35 and 2.5 Å, and to H within 2.45, 2.2 and 2.25, and H to O within 1.3.", "film's_making": "The film is modelled by 8 cubic, periodic and stoichiometric cells of 162 atoms, with no surface and no hydrogen of their own. A learned potential cooled each from a melt, at 30 K/ps from 1,900 to 700 K, at no pressure. Most compositions were cooled more slowly, but those like this one then tend to crystallise. r²SCAN relaxed the cells to zero pressure, though a cube keeps a shear stress of about 1 GPa, and aged them: it put a vacancy (neutral, and +2) or a proton at each O, or a hydride beside each metal atom, relaxed, undid that and relaxed again, and kept any form that was over 0.04 eV lower with no O–O or metal–metal bond. A wider search can still find lower ones. A sputtered or ALD film isn't made so, and its structure may differ.", "known_errors": "Such a form is almost never the stable one, and many sites have none. Of about 2,100, 99% lay over the mean of the two neighbouring charges in HSE06, and a neutral H atom by 1.7 to 3.2 eV. In eight small radicals in r²SCAN, each element's largest principal values were on average within 3% of those of PySCF with all electrons. In another, whose spin lies in a p orbital of O, r²SCAN's isotropic part there was 50% too large, and HSE06's 4%. At a Zn with spin in its d shell, the core's term that is left out can exceed the isotropic coupling. In six defects' cells in r²SCAN, four k-points moved the largest isotropic coupling by at most 3%, though in three the gap closed, so a larger cell, which wasn't tried, might not hold the electron so. LAK's and HSE06's values are at r²SCAN's structure, and would differ at their own. No second code has repeated a film.", "lab_check": "Against the largest principal values at ten nuclei, of interstitial Zn in ZnSe, H in CaF₂, muonium in MgO and the radicals ZnH, GaO and InO, HSE06's median miss was 5%, with eight within 30%, which passes our bars of 15% and three quarters. r²SCAN's was 5%, and LAK's 6%. But the only Ga and In among them, in GaO and InO, were 46 and 68% too small in HSE06, 30 and 44% in r²SCAN, and 10 and 12% in LAK. We found no measured coupling of a vacancy, or in a film.", "series": "Hyperfine couplings: oxygen vacancies in amorphous In–Ga–Zn oxide (In:Ga:Zn = 1:1:2)", "cell": {"name": "cell 6, site 116", "atoms_with_no_defect": "In18 Ga18 Zn36 O90", "side_Å": 12.8, "film's_density_g/cm³": 5.67}, "charge": "+1", "metals_about_the_vacant_site_in_the_perfect_film": "InZn3", "atoms_within_4_Å_of_the_defect_or_described_below,_by_their_numbers_in_this_cell,_xyz_in_Å": "the vacant site: 0.00 0.00 0.00; Zn 38: 0.98 -1.09 1.14; In 6: -1.31 -1.29 -0.53; Zn 65: 0.78 1.77 -1.23; O 118: -1.89 0.58 -1.28; Zn 62: -1.10 1.30 1.82; O 82: -0.19 2.46 0.47; O 86: 0.06 0.04 2.69; O 115: 2.38 0.19 1.27; O 153: -0.25 -2.22 -2.09; O 127: 0.68 0.65 -2.96; O 154: 1.16 -2.89 1.38; O 142: -3.13 -1.29 0.83; Zn 67: -3.04 1.82 -0.21; Ga 24: 1.85 0.75 2.95; O 135: 2.71 2.12 -1.20; Zn 47: 0.95 -1.19 -3.33; In 15: -1.35 1.19 -3.25; O 91: -2.97 1.54 1.70; Zn 55: 3.69 0.94 0.12; O 133: -0.41 3.05 -2.28; In 14: -4.36 -0.13 2.33", "electrons": "one more than O²⁻, OH⁻, H⁻ and H₂ need", "spin's_spread": {"r²SCAN": 0.05, "LAK": 0.047, "HSE06": 0.041}, "atom_with_the_most_spin_in_its_sphere": {"r²SCAN": "In 6", "LAK": "In 6", "HSE06": "In 6"}, "nuclei,_which_are_any_H_and_the_atoms_with_the_most_spin_or_contact_density": [{"nucleus": "¹¹⁵In of atom 6", "neighbours": "O at 2.10, 2.10, 2.27 and 2.32 Å; nearest metal Zn at 2.84 Å", "from_the_defect_Å": 1.92, "in_the_perfect_film": "O at 2.07, 2.08, 2.12, 2.12 and 2.26 Å; nearest metal Zn at 2.91 Å", "moved_from_there_Å": 0.26, "spin_in_s,_p_and_d": {"r²SCAN": "0.105 0.073 0.008", "LAK": "0.114 0.083 0.004", "HSE06": "0.129 0.077 0.010"}, "isotropic_coupling_MHz": {"r²SCAN": 3289, "LAK": 3375, "HSE06": 3619}, "principal_values_MHz": {"r²SCAN": [3209, 3211, 3447], "LAK": [3286, 3286, 3551], "HSE06": [3530, 3531, 3796]}}, {"nucleus": "¹⁷O of atom 154", "neighbours_(and_how_many_O_each_metal_has)": "Zn at 1.82 Å (3 O), Zn at 1.91 Å (4 O), In at 2.06 Å (5 O)", "from_the_defect_Å": 3.4, "in_the_perfect_film": "Zn at 1.83 Å (4 O), Zn at 1.90 Å (4 O), In at 2.04 Å (5 O)", "moved_from_there_Å": 0.05, "spin_in_s,_p_and_d": {"r²SCAN": "0.004 0.081 0.000", "LAK": "0.005 0.081 0.000", "HSE06": "0.005 0.075 0.000"}, "isotropic_coupling_MHz": {"r²SCAN": -36.9, "LAK": -41.2, "HSE06": -34.2}, "principal_values_MHz": {"r²SCAN": [-21.0, -21.3, -68.3], "LAK": [-26.3, -26.6, -70.7], "HSE06": [-19.3, -19.7, -63.6]}}, {"nucleus": "¹⁷O of atom 153", "neighbours_(and_how_many_O_each_metal_has)": "Zn at 2.01 Å (4 O), Zn at 2.07 Å (4 O), In at 2.10 Å (4 O), In at 2.11 Å (5 O)", "from_the_defect_Å": 3.06, "in_the_perfect_film": "Zn at 2.03 Å (4 O), Zn at 2.05 Å (4 O), In at 2.07 Å (5 O), In at 2.12 Å (6 O)", "moved_from_there_Å": 0.11, "spin_in_s,_p_and_d": {"r²SCAN": "0.006 0.072 0.000", "LAK": "0.006 0.075 0.000", "HSE06": "0.007 0.071 0.000"}, "isotropic_coupling_MHz": {"r²SCAN": -51.4, "LAK": -55.0, "HSE06": -54.7}, "principal_values_MHz": {"r²SCAN": [-37.2, -37.4, -79.5], "LAK": [-41.4, -41.6, -82.1], "HSE06": [-40.5, -40.8, -82.9]}}, {"nucleus": "⁶⁷Zn of atom 38", "neighbours": "O at 1.82, 1.91 and 2.13 Å; nearest metal Ga at 2.73 Å", "from_the_defect_Å": 1.85, "in_the_perfect_film": "O at 1.83, 1.92, 1.93 and 2.30 Å; nearest metal Ga at 2.73 Å", "moved_from_there_Å": 0.22, "spin_in_s,_p_and_d": {"r²SCAN": "0.015 0.035 0.027", "LAK": "0.016 0.038 0.025", "HSE06": "0.017 0.037 0.022"}, "isotropic_coupling_MHz": {"r²SCAN": 66.6, "LAK": 63.8, "HSE06": 71.1}, "principal_values_MHz": {"r²SCAN": [53.9, 62.9, 83.1], "LAK": [50.5, 59.2, 81.7], "HSE06": [59.0, 66.3, 87.9]}}, {"nucleus": "¹¹⁵In of atom 14", "neighbours": "O at 2.16, 2.18, 2.18, 2.25, 2.26 and 2.31 Å; nearest metal Zn at 3.03 Å", "from_the_defect_Å": 4.94, "in_the_perfect_film": "O at 2.15, 2.20, 2.20, 2.21, 2.22 and 2.54 Å; nearest metal Zn at 3.08 Å", "moved_from_there_Å": 0.16, "spin_in_s,_p_and_d": {"r²SCAN": "0.001 0.001 0.000", "LAK": "0.001 0.001 0.000", "HSE06": "0.001 0.001 0.000"}, "isotropic_coupling_MHz": {"r²SCAN": 39.2, "LAK": 27.5, "HSE06": 32.6}, "principal_values_MHz": {"r²SCAN": [37.8, 38.3, 41.5], "LAK": [26.1, 26.5, 29.8], "HSE06": [31.1, 31.5, 35.2]}}, {"nucleus": "¹¹⁵In of atom 15", "neighbours": "O at 2.04, 2.12, 2.13, 2.30, 2.36 and 2.38 Å; nearest metal Zn at 2.99 Å", "from_the_defect_Å": 3.72, "in_the_perfect_film": "O at 2.07, 2.12, 2.12, 2.24, 2.32 and 2.38 Å; nearest metal Zn at 3.06 Å", "moved_from_there_Å": 0.06, "spin_in_s,_p_and_d": {"r²SCAN": "0.001 0.000 0.001", "LAK": "0.000 0.000 0.001", "HSE06": "0.001 0.000 0.001"}, "isotropic_coupling_MHz": {"r²SCAN": 19.1, "LAK": 11.6, "HSE06": 17.0}, "principal_values_MHz": {"r²SCAN": [17.5, 18.3, 21.6], "LAK": [10.1, 10.7, 14.0], "HSE06": [15.4, 16.0, 19.6]}}], "ESR_pattern's_standard_deviation_mT": {"whole": {"r²SCAN": 337.7, "LAK": 346.5, "HSE06": 371.6}, "without_the_nucleus_that_adds_most": {"r²SCAN": 5.4, "LAK": 3.8, "HSE06": 4.5}}, "run_times": ["r²SCAN single point with spin, and hyperfine couplings, in VASP (161 atoms): 1,755 s on 16 vCPUs (AMD EPYC).", "LAK single point with spin, and hyperfine couplings, in VASP (161 atoms): 1,910 s on 16 vCPUs (AMD EPYC).", "HSE06 single point with spin, and hyperfine couplings, in VASP (161 atoms): 3,798 s on 32 vCPUs (AMD EPYC)."]}